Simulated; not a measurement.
{"formula": "MgF2", "space_group": "Pbcn", "property": "surface energy and band edges", "of": {"face": "(0 0 1)", "termination": "F, with Mg at 0.85 Å beneath it as cut"}, "method": {"name": "r²SCAN on a slab, with HSE06 for the band edges that are marked so", "program": "dft", "known_error": "In our tests on ten faces, ionisation energies were on average 0.4 eV off in HSE06 and 0.8 in r²SCAN, and up to 1.1 and 1.7 too low (MgO), and seven faces' affinities 0.3 and 0.4 eV off on average, and up to 0.9 and 1.2; the surface energy is untested."}, "notes": ["The band edges are the crystal's own, and leave out the face's states in the gap.", "The cut breaks 15.7 Mg–F (1.99 Å) bonds per nm², for the two new faces together.", "The slab is bare and stoichiometric. A learned potential (PET-OMat) chose its cut and starting positions, from which r²SCAN relaxed it, with its middle held. A reconstruction may have been missed.", "The remaining notes are on the crystal's structure and ground state.", "The gap of a halide in r²SCAN is typically 25 to 35% too narrow, by our tests."], "caution": "Some of these results are doubtful; see the notes after them.", "structure": {"cell": {"a": 4.582, "b": 5.554, "c": 5.045}, "sites": [["Mg", "4c", 0, 0.1565, 0.25], ["F", "8d", 0.2297, 0.1151, 0.5822]], "relaxed_in": "r²SCAN", "starting_structure": "a calculated one from the Materials Cloud three-dimensional crystals database, as copied in the data set Massive Atomic Diversity", "slab": {"atoms": 48, "thickness_A": 20.2, "surface_cell": {"a": 4.58, "b": 5.55, "gamma": 90.0}}}, "values": {"surface_energy_J_per_m2": 0.9, "ionisation_energy_eV": 9.8, "electron_affinity_eV": 1.53, "ionisation_energy_hse06_eV": 10.92, "electron_affinity_hse06_eV": 1.26, "gap_at_face_eV": 7.06, "filled_surface_states_above_valence_top_eV": 0.91, "empty_surface_states_below_conduction_bottom_eV": 0.31, "tensile_surface_stress_averaged_over_directions_N_per_m": 0.7, "outer_atoms_move_out_from_slab_middle_A": {"F": -0.06}}, "ground_state": {"method": "r²SCAN", "program": "dft", "energy_above_hull_meV_per_atom": 7, "magnetic_order": "none"}, "notes_on_the_results": {"notes": ["The gap is wider than any in our tests, so the band edges may be off by more than in those.", "The remaining notes are on the crystal's structure and ground state.", "The crystal lies 7 meV per atom above another structure of this formula, one from the Materials Project in space group P4_2/mnm."]}, "run_times": {"this_property": ["The learned potential PET-OMat, first guess at the structure, which DFT may not use (12 atoms): 12 s on 4 vCPUs (Intel Xeon).", "The learned potential PET-OMat, screening and relaxations of candidate slabs, 3 runs (at most 128 atoms): from 41 s (1 face) to 6.8 min (14 faces) on 16 vCPUs (AMD EPYC), summing to 8.3 min.", "r²SCAN relaxation in a fixed cell, 2 runs (36 atoms, 12 k-points, cell with vacuum): 25 s (5 steps) and 65 s (4 steps) on 4 vCPUs.", "r²SCAN relaxation in a fixed cell, 6 runs (cell with vacuum): from 7 s (36 atoms, 16 k-points, 4 steps) to 14 s (60 atoms, 12 k-points, 4 steps) on 16 vCPUs (AMD EPYC), summing to 61 s.", "r²SCAN single point, 10 runs: from 3 s (12 atoms, 100 k-points) to 24 s (36 atoms, 12 k-points, cell with vacuum) on 4 vCPUs, summing to 99 s.", "r²SCAN single point, 5 runs (cell with vacuum): from 9 s (36 atoms, 20 k-points) to 13 s (60 atoms, 12 k-points) on 16 vCPUs (AMD EPYC), summing to 54 s.", "r²SCAN single point with band energies, 4 runs (cell with vacuum): from 15 s (48 atoms, 20 k-points, bands at 28 k-points) to 33 s (60 atoms, 12 k-points, bands at 22 k-points) on 16 vCPUs (AMD EPYC), summing to 94 s.", "r²SCAN single point with band energies (12 atoms, 54 k-points, bands at 1 k-point): 3 s on 4 vCPUs (AMD EPYC).", "HSE06 single point with band energies (12 atoms, 54 k-points, bands at 1 k-point): 8 s on 16 vCPUs (AMD EPYC).", "HSE06 single point, 4 runs (cell with vacuum): from 38 s (24 atoms, 9 k-points) to 3.3 min (36 atoms, 6 k-points) on 16 vCPUs (AMD EPYC), summing to 8.1 min.", "Together these used 5.6 vCPU-hours.", "These runs were for 4 cuts of its faces together."]}}